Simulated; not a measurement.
{"formula": "ZnCo2S4", "space_group": "Fd-3m", "property": "lattice thermal conductivity", "of": {"temperature_K": 600}, "method": {"name": "the phonons' Boltzmann equation with three-phonon, four-phonon and isotope scattering, and wave-like tunnelling between branches, on forces from r²SCAN", "program": "The DFT code, phono3py 4.13 and FourPhonon 1.3, with our own scripts for the force constants", "known_error": "In our test of r²SCAN near 300 K on 44 crystals that are bonded in three dimensions, it lay typically 13% above single crystals' measured values and 50% above polycrystals', and one in ten was off by a factor of 2."}, "notes": ["The conductivity is a mean over directions, for the perfect lattice as it is at 0 K, whether or not that survives to this temperature.", "The force constants were fitted to the forces in 44 randomly displaced supercells, with Born charges found by perturbation theory with r²SCAN.", "The strongest bonds set the cubic forces' share, which says little of a loosely held atom.", "The carriers' medians are weighted by the heat that each mode carries, and that of the free path needn't be the product of the other two. These medians follow whichever modes still carry the heat, so more scattering can raise them.", "Branches are counted from the lowest at each wavevector.", "The phonons' mesh has 729 wavevectors, and a listed mode's share of the heat is that of all its equivalent wavevectors together. The modes nearest Γ also stand for the longer waves that the mesh misses, so their shares, and those of the lowest frequencies, depend on the mesh.", "Tunnelling between branches is in the conductivity, and is left out of the shares of the heat and of the medians.", "The crystal is taken as perfectly ordered, and any mixing of its elements on one kind of site, as in a solid solution, would usually lower the conductivity, and greatly if their masses differ widely.", "Wavevectors q are in the reciprocal axes of the conventional cell."], "structure": {"origin_choice": 2, "cell": {"a": 9.582}, "sites": [["Zn", "8a", 0.125, 0.125, 0.125], ["Co", "16d", 0.5, 0.5, 0.5], ["S", "32e", 0.2647, 0.2647, 0.2647]], "relaxed_in": "r²SCAN", "starting_structure": "a calculated one from the Materials Project"}, "values": {"conductivity_W_per_m_K": 12, "isotopically_pure_conductivity_W_per_m_K": 13, "conductivity_in_100_nm_grains_W_per_m_K": 7.0, "frequency_below_which_heat_is_carried_in_100_nm_grains_cm-1": {"50%": 91, "90%": 236}, "percent_of_heat_by_the_lowest_three_branches_in_100_nm_grains": 70, "lattice_thermal_diffusivity_mm2_per_s": 4.9, "isochoric_heat_capacity_MJ_per_m3_K": 2.53, "heat_carriers": {"median_free_path_nm": 76, "median_speed_km_per_s": 3.4, "median_lifetime_ps": 18, "percent_of_heat_capacity_that_carries_half_the_heat": 0.9}, "frequency_below_which_heat_is_carried_cm-1": {"50%": 72, "90%": 186}, "percent_of_heat_by_frequency_cm-1": {"0 to 25": 10, "25 to 50": 24, "50 to 75": 19, "75 to 100": 21, "100 to 125": 10, "125 to 150": 1, "150 to 175": 3, "175 to 200": 4, "200 to 225": 2, "225 to 250": 2, "over 250": 5}, "percent_of_heat_by_branch": {"1": 28, "2": 31, "3": 23, "4": 1, "5": 1, "6": 0, "7 to 42": 15}, "modes_that_carry_the_most_heat": [{"branch": 3, "at": "q = (1/9, 1/9, 1/9)", "equivalent_wavevectors": 8, "frequency_cm-1": 45, "speed_km_per_s": 6.6, "lifetime_ps": 42, "percent_of_heat": 5.6}, {"branch": 1, "at": "q = (1/9, 1/9, 1/9)", "equivalent_wavevectors": 8, "frequency_cm-1": 23, "speed_km_per_s": 3.4, "lifetime_ps": 140, "percent_of_heat": 5.2}, {"branch": 2, "at": "q = (1/9, 1/9, 1/9)", "equivalent_wavevectors": 8, "frequency_cm-1": 23, "speed_km_per_s": 3.4, "lifetime_ps": 140, "percent_of_heat": 5.2}, {"branch": 3, "at": "q = (1/3, 1/9, 1/9)", "equivalent_wavevectors": 24, "frequency_cm-1": 81, "speed_km_per_s": 6.0, "lifetime_ps": 16, "percent_of_heat": 3.8}, {"branch": 3, "at": "q = (2/9, 0, 0)", "equivalent_wavevectors": 6, "frequency_cm-1": 48, "speed_km_per_s": 6.1, "lifetime_ps": 39, "percent_of_heat": 3.1}, {"branch": 3, "at": "q = (2/9, 2/9, 0)", "equivalent_wavevectors": 12, "frequency_cm-1": 70, "speed_km_per_s": 6.1, "lifetime_ps": 23, "percent_of_heat": 3.1}, {"branch": 2, "at": "q = (1/3, 1/9, 1/9)", "equivalent_wavevectors": 24, "frequency_cm-1": 48, "speed_km_per_s": 3.5, "lifetime_ps": 35, "percent_of_heat": 2.9}, {"branch": 1, "at": "q = (1/3, 1/9, 1/9)", "equivalent_wavevectors": 24, "frequency_cm-1": 46, "speed_km_per_s": 3.7, "lifetime_ps": 31, "percent_of_heat": 2.9}], "heat_capacity_weighted_anharmonic_linewidth_percent_of_frequency": 1.1, "cubic_forces_at_classical_thermal_displacements_percent_of_harmonic": 19, "four_phonon_percent_of_heat_carrying_phonons_scattering": 9, "tunnelling_percent_of_conductivity": 3}, "ground_state": {"method": "r²SCAN", "program": "dft", "energy_above_hull_meV_per_atom": 5, "magnetic_order": "none"}, "notes_on_the_results": {"notes": ["The conductivity would be 11% higher without four-phonon scattering, and 1% lower in the relaxation-time approximation.", "Our own correction for the longest sound waves, which phono3py's mesh samples poorly, gives 12% of the conductivity.", "The grains' walls are taken to scatter every phonon. The conductivity in grains includes 0.35 W/(m K) of tunnelling, which was calculated again with the walls' scattering added to the modes' widths.", "By the fitted force constants, the lowest optical mode at Γ is 132 cm⁻¹, with 87% of its kinetic energy on Zn and 13% on S; and the lowest mode of the waves that double the cell, at L, is 84 cm⁻¹, moving the atoms mostly across the wavevector, with 40% of its kinetic energy on S, 35% on Co and 25% on Zn. A mode can be low because its atoms are heavy, so these shares needn't show which atom is held most loosely.", "A separate calculation of its harmonic spectrum, by frozen waves, found no imaginary mode at its own wavevectors.", "The remaining notes are on the crystal's structure and ground state.", "At its size, the gap in r²SCAN is typically 20 to 40% too narrow, by our tests, and can be under half the real one."]}, "run_times": {"this_property": ["Drawing of randomly displaced supercells: 1 s on 4 vCPUs (AMD EPYC).", "r²SCAN single point, 44 runs: from 8 s (42 atoms, 12 k-points) to 27 s (70 atoms, 12 k-points) on 16 vCPUs, summing to 11 min.", "r²SCAN single point, 4 runs (42 atoms, 9 k-points): 21 to 25 s each on 4 vCPUs (AMD EPYC), summing to 92 s.", "r²SCAN DFPT permittivity and Born charges with their ground state (14 atoms, 5×5×5 k-mesh, further k-points of its own for the field's response): 17 s on 16 vCPUs (AMD EPYC).", "phono3py and FourPhonon, phonon Boltzmann transport with three-phonon scattering and randomly sampled four-phonon processes, after a fit of force constants to given forces (14 atoms, 729 three-phonon q-points): 1.8 min on 16 vCPUs (AMD EPYC).", "Together these used 3.6 vCPU-hours."]}}